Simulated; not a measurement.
{"formula": "MgCu2", "space_group": "Fd-3m", "property": "the elastic constants, and the bulk, shear and Young's moduli", "method": {"name": "small strains, starting from the crystal as relaxed in vdW-DF-cx", "program": "VASP 6.6.1", "run_in": "vdW-DF-cx", "as_run": ["The strained cells have a Gaussian smearing of 0.1 eV, on a k-mesh whose supercell is about 100 Å across.", "VASP strained the relaxed crystal, in vdW-DF-cx."], "in_general": "The cell is strained slightly along each independent direction, its atoms are relaxed, and the elastic constants are read from the stresses, in the ground state's own method and magnetic order. The moduli are Hill's means for a dense polycrystal at 0 K. They say how a perfect crystal gives at first, and nothing of when it yields or breaks. Our DFT code, VASP or ABINIT gives the forces and stresses, and our own scripts fit the constants to them. Outside our DFT code they also relax the atoms, and they correct VASP's stress for its cutoff."}, "notes": ["VASP strained the relaxed crystal, in vdW-DF-cx."], "values": {"bulk_modulus_in_GPa": 97, "shear_modulus_in_GPa": 40, "Young's_modulus_in_GPa": 106}, "structure": {"origin_choice": 2, "cell": {"a": 6.979}, "sites": [["Mg", "8a", 0.125, 0.125, 0.125], ["Cu", "16d", 0.5, 0.5, 0.5]], "relaxed_in": "vdW-DF-cx", "starting_structure": "a measured one from the Crystallography Open Database"}, "notes_on_the_results": {"notes": ["Elastic constants in GPa (atoms relaxed under strains of about 2%): C₁₁ = 139, C₁₂ = 76.9, C₄₄ = 48.0.", "A polycrystal, by Hill's mean: bulk modulus 97.5 GPa, shear modulus 40.2 GPa, Young's modulus 106 GPa, Poisson's ratio 0.32.", "The strained cells have a Gaussian smearing of 0.1 eV, on a k-mesh whose supercell is about 100 Å across. A Gaussian smearing of 0.1 eV, as here, can hide a softness that comes from flat bands at the Fermi level, and this calculation tests neither that width nor its k-mesh."]}, "run_times": {"this_calculation": ["The learned potential PET-OMat, finite-difference Hessian to precondition DFT's relaxation, 2 runs (6 atoms): 7 to 8 s each on 4 vCPUs (AMD EPYC).", "VASP, vdW-DF-cx relaxation in a fixed cell for the elastic constants, 2 runs (6 atoms, 21×21×21 k-mesh, 2 steps): 32 to 33 min each on 16 vCPUs.", "Together these used 17 vCPU-hours."]}}